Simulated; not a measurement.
{"formula": "UIn3", "space_group": "Pm-3m", "property": "orbital make-up of the electronic states", "method": {"name": "r²SCAN, with Löwdin's projections of the states", "program": "our DFT code", "known_error": "In our tests on 61 crystals, our DFT code and VASP agreed within 0.05 eV on a centre and 1 point on a share nine times in ten, but another choice of orbitals often changes a share by 10 to 60% of itself, and typically moves a centre by 0.1 eV, or by 0.3 for an early metal's d and 0.7 for a metal's p."}, "notes": ["Our DFT code projects the states on free atoms' orbitals, made orthogonal by Löwdin's method, and our own script averages over energy, so counts and shares are approximate.", "A shell's centre is the mean energy of the middle 80% of its filled states, over all its element's atoms, and its marks are the means around their 10% and 90% points. Its count includes its share of the bonds, so a formally empty shell has one too.", "Energies are from the Fermi level, and states are counted down to −12 eV, or −17 for U 6d, In 5s and In 5p. A shell may have gaps between its marks, so its centre is a mean and needn't be a level. Weight in a distant band can pull a mark far out, and the centre too.", "In reality the 5f states of U are much changed by spin–orbit coupling and by correlation, which are left out, so their figures are only a rough guide.", "Densities of states are of both spins, and are converged to about 5%, except beside narrow peaks and in dips. Those at the Fermi level are averaged over about 0.1 eV, so beside a steep edge they take in its tail.", "The rest of the states lies in shells that aren't named, such as most elements' outer s, or in no orbital, as between the atoms. Most metals' empty p shells aren't projected on, so their neighbours' counts and shares take in part of that weight.", "The d shell of U is wide enough to take in part of the neighbours' states, so its weight in the filled states and at the Fermi level can be too high.", "These states are calculated without spin–orbit coupling, which would split In 5p.", "The remaining notes are on the crystal's structure and ground state.", "A partly filled 5f shell has several states in r²SCAN, and a calculation can end in one that is up to 0.1 eV per atom above the lowest, with another gap and another ranking of the magnetic orders. In our tests, r²SCAN's volumes for metals with moments on uranium ran from 4% too small to 7% too large.", "DFT can miss strong correlation in the 5f bands of uranium, so the real states at the Fermi level may be quite different.", "r²SCAN can give a metal moments that are too large, or that the real one lacks, and can choose the wrong order."], "caution": "The crystal's structure or ground state is in some doubt; see the notes after the results.", "values": {"filled_shells": {"U 6d": {"electrons_per_atom": 3.0, "centre_eV": -2.51, "lower_mark_eV": -6.2, "upper_mark_eV": -0.6}, "U 5f": {"electrons_per_atom": 2.9, "centre_eV": -0.95, "lower_mark_eV": -1.5, "upper_mark_eV": -0.5}, "In 5s": {"electrons_per_atom": 1.0, "centre_eV": -5.5, "lower_mark_eV": -8.2, "upper_mark_eV": -2.6}, "In 5p": {"electrons_per_atom": 1.8, "centre_eV": -2.93, "lower_mark_eV": -7.1, "upper_mark_eV": -0.8}}, "states_at_the_fermi_level_per_eV_per_atom": 0.46, "mean_states_per_eV_per_atom_in_ranges_from_the_fermi_level": {"−1.5 to 0 eV": 0.9, "−0.3 to 0 eV": 0.42, "0 to 0.3 eV": 0.5, "0 to 1.5 eV": 1.24}, "shares_at_the_fermi_level_percent": {"U 5f": 33, "In 5p": 30, "U 6d": 27, "In 5s": 7, "the rest": 3}, "states_at_the_fermi_level_per_eV_per_atom_of_its_element": {"U 6d": 0.5, "U 5f": 0.61, "In 5s": 0.043, "In 5p": 0.19}}, "structure": {"cell": {"a": 4.63}, "sites": [["U", "1a", 0, 0, 0], ["In", "3c", 0, 0.5, 0.5]], "relaxed_in": "r²SCAN", "starting_structure": "a measured one from the Crystallography Open Database"}, "ground_state": {"method": "r²SCAN", "program": "our DFT code", "energy_above_hull_meV_per_atom": 0, "magnetic_order": "antiferromagnetic"}, "notes_on_the_results": {"notes": ["Within 1.5 eV of the Fermi level the density of states, per eV and atom and averaged over about 0.1 eV, is highest (2.55) at −0.95 eV. It stays above half of that from −1.13 to −0.83 eV. Within 1.5 eV of the Fermi level it is lowest (0.36) at −0.30 eV.", "The remaining notes are on the crystal's structure and ground state.", "The ground state's moments on uranium are the spins alone, without the orbital moments that spin–orbit coupling brings. The real moments on uranium, and their order, may be quite different, and in many such metals they vanish."]}, "run_times": {"this_property": ["Our DFT code, r²SCAN single point with density of states (8 atoms, 7×7×7 k-mesh, 12×12×12 k-mesh for the density of states, spin-polarised): 11 s on 16 vCPUs (AMD EPYC)."]}}